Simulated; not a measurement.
{"formula": "C3H5F5N2Ti", "space_group": "P-1", "property": "Bader charges", "method": {"name": "r²SCAN+rVV10, with Bader's analysis of the density", "program": "our DFT code", "known_error": "In our tests on over 100 crystals, our DFT code's and VASP's mean charges of an element differed by 0.01 e in the median, and by about 0.3 e at most, in perchlorates, where our DFT code's match a calculation with all the electrons."}, "notes": ["Sites are numbered by element in the order of the structure's list, and are given only where an element's atoms differ by 0.05 e or more.", "A Bader charge is not an oxidation state: in a salt it's usually smaller, and in an alloy it also counts how the atoms share the space.", "Our own script averages the atoms' charges, and gives any maximum of the density on a bond between two like atoms of a non-metal or metalloid to those atoms.", "The remaining notes are on the crystal's structure and ground state.", "In a crystal of molecules, the gap in r²SCAN+rVV10 was typically 35 to 45% narrower than by G₀W₀ in our tests."], "structure": {"cell": {"a": 8.434, "b": 9.914, "c": 10.027, "alpha": 119.21, "beta": 91.96, "gamma": 112.46}, "sites": [["Ti", "2i", 0.1759, 0.3738, 0.1827], ["Ti", "2i", 0.2147, 0.0038, 0.8224], ["C", "2i", 0.1755, 0.3858, 0.6041], ["C", "2i", 0.2021, 0.8045, 0.2471], ["C", "2i", 0.22, 0.3734, 0.7279], ["C", "2i", 0.3418, 0.6516, 0.8124], ["C", "2i", 0.3342, 0.0898, 0.3633], ["C", "2i", 0.3403, 0.0553, 0.4784], ["N", "2i", 0.2523, 0.5598, 0.6604], ["N", "2i", 0.2479, 0.9322, 0.2216], ["N", "2i", 0.2577, 0.8775, 0.4028], ["N", "2i", 0.3233, 0.5402, 0.855], ["H", "2i", 0.0987, 0.2871, 0.4829], ["H", "2i", 0.1315, 0.6675, 0.1581], ["H", "2i", 0.1869, 0.2615, 0.7353], ["H", "2i", 0.2248, 0.916, 0.1131], ["H", "2i", 0.2441, 0.6119, 0.5964], ["H", "2i", 0.2428, 0.811, 0.4567], ["H", "2i", 0.3798, 0.5746, 0.965], ["H", "2i", 0.3794, 0.2101, 0.3687], ["H", "2i", 0.3946, 0.1401, 0.6053], ["H", "2i", 0.4174, 0.7908, 0.8868], ["F", "2i", 0.0168, 0.6336, 0.9184], ["F", "2i", -0.0004, 0.2071, 0.2258], ["F", "2i", 0.079, 0.0006, 0.6745], ["F", "2i", 0.1252, 0.1531, 0.979], ["F", "2i", 0.193, 0.5562, 0.3724], ["F", "2i", 0.2899, 0.8592, 0.6744], ["F", "2i", 0.3094, 0.9935, 0.9845], ["F", "2i", 0.3312, 0.4998, 0.1192], ["F", "2i", 0.3436, 0.3472, 0.2722], ["F", "2i", 0.4108, 0.1949, 0.8652]], "relaxed_in": "r²SCAN+rVV10", "starting_structure": "a measured one from the Crystallography Open Database"}, "values": {"mean_charges_e": {"Ti": 2.54, "C": 0.66, "N": -1.34, "H": 0.33, "F": -0.69}, "charges_of_unlike_sites_e": {"C1": 0.41, "C2": 1.12, "C3": 0.41, "C4": 1.15, "C5": 0.43, "C6": 0.42, "H1": 0.17, "H2": 0.21, "H3": 0.17, "H4": 0.55, "H5": 0.54, "H6": 0.54, "H7": 0.54, "H8": 0.18, "H9": 0.16, "H10": 0.22, "F1": -0.7, "F2": -0.74, "F3": -0.68, "F4": -0.73, "F5": -0.69, "F6": -0.69, "F7": -0.7, "F8": -0.67, "F9": -0.68, "F10": -0.67}, "mean_basin_volumes_Å3": {"Ti": 6.5, "C": 9.9, "N": 13.7, "H": 4.0, "F": 15.5}}, "ground_state": {"method": "r²SCAN+rVV10", "program": "our DFT code", "energy_above_hull_meV_per_atom": 114, "magnetic_order": "none"}, "run_times": {"this_property": ["Our DFT code, r²SCAN+rVV10 single point with Bader charges (64 atoms, 72 k-points): 69 s on 16 vCPUs (Intel Xeon)."]}}